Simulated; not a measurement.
{"formula": "Sr2HfO4", "space_group": "Pbam", "property": "refractive index and optical absorption", "method": {"name": "r²SCAN by independent particles, moved to HSE06's gap, without excitons, local fields, phonons or spin–orbit coupling", "program": "dft", "known_error": "In our tests on 54 crystals with direct gaps over 1.2 eV, it missed the refractive index measured below the gap by 3% on average, while Abbe numbers were about a quarter too high, and absorption near the edge was often only half the measured."}, "notes": ["The remaining notes are on the crystal's structure and ground state.", "The gap in r²SCAN is typically 20 to 30% too narrow, by our tests."], "caution": "The crystal's structure or ground state is in some doubt; see the notes after the results.", "values": {"refractive_index_at_long_wavelengths": 1.89, "electronic_permittivity": 3.59, "refractive_index_at_589_nm": 1.92, "refractive_index_at_589_nm_by_polarisation": {"along a": 1.91, "along b": 1.91, "along c": 1.96}, "birefringence_at_long_wavelengths": 0.044, "birefringence_at_589_nm": 0.048, "abbe_number": 44, "onset_of_direct_absorption_at_1_per_μm_eV": 5.29, "onset_above_band_gap_eV": 0.29, "onset_of_direct_absorption_at_10_per_μm_eV": 6.26, "direct_absorption_at_589_nm_per_μm": 0, "efficiency_of_an_ideal_solar_cell_0.5_μm_thick_by_direct_absorption_percent": 0.0}, "structure": {"cell": {"a": 6.047, "b": 10.249, "c": 3.352}, "sites": [["Sr", "4g", 0.0665, 0.3204, 0], ["Hf", "2b", 0, 0, 0.5], ["O", "4g", 0.2129, 0.0461, 0], ["O", "4h", 0.1314, 0.8149, 0.5]], "relaxed_in": "r²SCAN", "starting_structure": "a calculated one from the Materials Project"}, "ground_state": {"method": "r²SCAN", "program": "dft", "energy_above_hull_meV_per_atom": 47, "magnetic_order": "none"}, "notes_on_the_results": {"notes": ["Every transition is moved up by 1.04 eV, which makes the least direct gap 5.00 eV, as in HSE06. That is also its band gap.", "The transition across r²SCAN's least direct gap, at Γ, is weak: its Kane energy 2|p|²/m is 0.43 eV, as a mean over polarisations (0.00 along a, 1.3 along b and 0.00 along c). The first transition at that point whose mean Kane energy is 1 eV or more lies 0.29 eV higher.", "Some polarisation reaches 1 per μm at 5.08 eV, and at 5.32 eV all of them do, a spread of 0.24 eV. By axis, it is first reached at 5.28 eV along a, 5.08 eV along b and 5.32 eV along c.", "Up to 12 eV, the mean ε₂, smoothed, has peaks of 5.0 at 8.4 eV and 4.5 at 9.7 eV.", "The onsets share the error of HSE06's gap. In our tests on crystals other than halides to which it gave 4 to 6 eV, HSE06 missed 14 measured band gaps by 0.4 eV on average, nearly always too narrow, and 28 edges of absorption by as much, either way.", "The remaining notes are on the crystal's structure and ground state.", "Another structure of this formula, one from the Materials Project in space group P4_2/ncm, lies 36 meV per atom below the crystal."]}, "run_times": {"this_property": ["HSE06 single point with band energies (14 atoms, 30 k-points, bands at 6 k-points): 19 s on 16 vCPUs (AMD EPYC).", "r²SCAN single point with independent-particle optics, 2 runs (14 atoms, 72 k-points): 16 s (1 k-point for the optics, 56 empty bands) and 3.6 min (75 empty bands) on 4 vCPUs (AMD EPYC).", "Together these used 20 vCPU-minutes."]}}